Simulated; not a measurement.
{"formula": "K3WF7", "space_group": "Cm", "property": "a calculation that gave no result", "of": {"calculation": "magnetocrystalline anisotropy", "settings": {"functional": "r2SCAN", "self-consistent": false}}, "method": {"name": "magnetocrystalline anisotropy, for the crystal as relaxed in r²SCAN+U (U = 3 eV on W)", "program": "dft"}, "notes": ["The remaining notes are on the crystal's structure and ground state.", "The gap in r²SCAN+U may be too narrow, but a U on Mo or W can also open a gap in a crystal that is really a metal.", "The magnetic orders were compared without spin–orbit coupling, which is strong on W, and can change which is lowest.", "r²SCAN+U can choose the wrong magnetic order, or give one to a crystal that really has none."], "caution": "The crystal's structure or ground state is in some doubt; see the notes after the results.", "structure": {"cell": {"a": 8.725, "b": 8.435, "c": 6.494, "beta": 128.79}, "sites": [["K", "2a", 0, 0, 0], ["K", "4b", 0.0008, 0.2663, 0.4492], ["W", "2a", 0.4608, 0, 0.9032], ["F", "2a", 0.1906, 0, 0.526], ["F", "2a", 0.3105, 0, 0.0497], ["F", "2a", 0.6285, 0, 0.782], ["F", "4b", 0.1512, 0.3556, 0.2094], ["F", "4b", 0.3935, 0.2264, 0.7639]], "relaxed_in": "r²SCAN+U (U = 3 eV on W)", "starting_structure": "a calculated one from the Alexandria database"}, "ground_state": {"method": "r²SCAN+U", "program": "dft", "energy_above_hull_meV_per_atom": 0, "magnetic_order": "ferromagnetic", "kind_of_order_is_decided_in_this_method": false}, "notes_on_the_results": {"notes": ["The anisotropy is not settled, since second variation couldn't be solved, and self-consistent runs alone aren't made for an order of so low a symmetry. The finest k-mesh has 60 points, with a smearing of 0.05 eV.", "The remaining notes are on the crystal's structure and ground state.", "The lowest calculated mixture of competing phases rests on the fitted energy of W, with which that metal's compounds are usually off by 0.1 eV for each of its atoms, and seldom by over 0.3. Alloys and other metal-rich compounds of W are left out in r²SCAN+U, and one of them might lower the mixture.", "The magnetic order is undecided, since the lowest states are too close to rank with confidence.", "The gap depends on the order: in r²SCAN+U and on the same k-points, another state, with opposed spins and no net moment, has a gap that is 0.10 eV wider."]}, "run_times": {"this_calculation": ["r²SCAN single point with force-theorem magnetic anisotropy, stopped by an error (11 atoms, 60 k-points, spin-polarised): 54 s on 16 vCPUs (Intel Xeon).", "r²SCAN single point (11 atoms, 60 k-points, spin-polarised): 49 s on 4 vCPUs (Intel Xeon).", "pymatgen, Ewald sums of magnetic dipoles: 1 s on 4 vCPUs (Intel Xeon).", "Together these used 18 vCPU-minutes."]}}